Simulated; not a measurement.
{"formula": "Sc6AuGa5", "space_group": "Cmmm", "property": "Bader charges", "method": {"name": "r²SCAN, with Bader's analysis of the density", "program": "our DFT code", "known_error": "In our tests on over 100 crystals, our DFT code's and VASP's mean charges of an element differed by 0.01 e in the median, and by about 0.3 e at most, in perchlorates, where our DFT code's match a calculation with all the electrons."}, "notes": ["Sites are numbered by element in the order of the structure's list, and are given only where an element's atoms differ by 0.05 e or more.", "A Bader charge is not an oxidation state: in a salt it's usually smaller, and in an alloy it also counts how the atoms share the space.", "Our own script averages the atoms' charges, and gives any maximum of the density on a bond between two like atoms of a non-metal or metalloid to those atoms.", "Electrons between the atoms, as in an electride, count as an atom's unless the density has a maximum there.", "The values leave out spin–orbit coupling."], "values": {"mean_charges_e": {"Sc": 1.44, "Au": -1.82, "Ga": -1.36}, "charges_of_unlike_sites_e": {"Ga1": -1.34, "Ga2": -1.31, "Ga3": -1.43}, "mean_basin_volumes_Å3": {"Sc": 12.0, "Au": 28.4, "Ga": 25.2}}, "structure": {"cell": {"a": 4.726, "b": 14.188, "c": 6.758}, "sites": [["Sc", "4k", 0, 0, 0.2527], ["Sc", "8n", 0, 0.3329, 0.2505], ["Au", "2b", 0.5, 0, 0], ["Ga", "2c", 0.5, 0, 0.5], ["Ga", "4i", 0, 0.1646, 0], ["Ga", "4j", 0, 0.1671, 0.5]], "relaxed_in": "r²SCAN", "starting_structure": "a calculated one from the Alexandria database"}, "ground_state": {"method": "r²SCAN", "program": "our DFT code", "energy_above_hull_meV_per_atom": 48, "magnetic_order": "none"}, "run_times": {"this_property": ["Our DFT code, r²SCAN single point with Bader charges (12 atoms, 384 k-points): 46 s on 4 vCPUs (AMD EPYC)."]}}